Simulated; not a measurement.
{"title": "Electromigration: the electrons' wind on dissolved Fe as it jumps into a vacancy of Nb", "method": "Plane-wave PAW DFT, at 570 eV with a Fermi–Dirac smearing of 0.1 eV and no spin–orbit coupling, in a cell of 64 sites at the cold lattice. r²SCAN relaxed this named jump's ends, from shaken starts, and its path, by a nudged elastic band of five images, and searched its start and top for lower electronic states. Other routes through the crystal weren't searched here. On a spline through that band, and with no further relaxation, 19 images (half of them by symmetry) gave self-consistent Hamiltonians on 5×5×5 k-points, which the program projected on s, p and d orbitals on 2×2×2. The highest energy is that of a parabola through the top three. The wind is from our own script, and not from that program. It sets each Hamiltonian into the infinite crystal, solves for the scattered waves at the Fermi level (broadened by 0.06 eV) to all orders, fills them as a current would with one relaxation time for all, in both spins, and sums their work on the atom and its yielding neighbours. Between images it interpolates the Hamiltonians by a cubic, and takes more points of that wherever the force peaks. PBEsol and RPBE take the same path, scaled to each one's own volume of the crystal, and start from the same spin state. This is a jump in the bulk, whereas atoms in a thin line mostly move along its boundaries and faces.", "our tests": "From cells of 64 sites to ones of 108 or 125, r²SCAN's K changed by 1 to 11% for the own atoms of Al, Cu and Mo, by 9 µΩ·cm (over half of a value near zero) for Rh's, and by 40% for Ni in NiAl. From about 100 sites to twice as many, it changed by 7% for that jump and by 4% for one of Al in CuAl2. Twice as many images changed it by 2% or less for Mn in Cu and Nb in Al3Nb, by 3 and 12 µΩ·cm (17% and nearly all, of values near zero) for Ir in IrAl and Rh in RhSi, and by 6 to 48% for Co in Cu, Rh, Ir, W and Co2Si, whose electronic state seems to switch on the way. A band of 11 images changed it by at most 5% in five crooked jumps, and twice the broadening raised Mo's by 11%. On unrelaxed jumps in PBEsol, a rough second route through the program's own linear response gave the force at the top within about 15% in Cu and Al and 35% in Mo. The single relaxation time is untested, and matters most where electrons and holes nearly cancel.", "lab check": "This method missed its lab check. Against 14 firmly measured effective charges times resistivities, nearly all in noble or simple metals, the main method had the wrong sign in 1 (sodium, whose cold cell distorted), and erred by a factor of 1.7 on average, with a wrong sign counted as tenfold. Against 14 less certain ones it had the wrong sign in 4, and the factor was 3.3. In transition metals its sign was wrong in 3 of 4. Most measurements include the direct force, and laboratories differ severalfold. We found none for Ru, Mo, Rh, Ir, W or a compound.", "host": {"formula": "Nb", "structure": "bcc", "space group": "Im-3m (229)", "a, b and c in r²SCAN, Å": [3.304, 3.304, 3.304]}, "jump": {"sites": "from the Nb site to another", "length, Å": 2.86, "in units of a, b and c": [0.5, 0.5, 0.5]}, "result": {"about": "K is the current's work over the whole jump, divided by the jump's length, the charge e and the current density. It's negative where the atom is pushed along the electrons' flow, towards the anode, and K over the metal's resistivity is the wind's part of this jump's effective charge Z*. The field's direct force isn't in it. An element's measured Z* combines all the jumps that carry it through the crystal, and a solute's also has the flow of vacancies around it.", "the wind's coefficient K, in µΩ·cm, for a current along the jump": {"r²SCAN": 76, "PBEsol": 68, "RPBE": 74}, "K with the Fermi level 0.05 eV lower and higher, in r²SCAN": [74, 78], "direction": "As calculated, with the current along the jump, the wind pushes it against the electrons' flow in each method, and their range is 11% of their mean. K's real sign may be the opposite, since this method often had the wrong sign against the few, uncertain measurements in transition metals.", "the size of its mean force at 10 MA/cm², in r²SCAN, eV/µm": 0.076, "the highest energy over the start, with no current, eV": {"r²SCAN": 0.95, "PBEsol": 1.05, "RPBE": 0.87}, "rates": {"about": "The common logarithm of (kT/h) exp(−E/kT), per second, for this jump once the vacancy is there, with the highest energy as E. The prefactor is assumed, so it may be a power of ten or two off. In our tests, larger cells changed such barriers by up to 7%, or by up to about 2.5 powers of ten at 105 °C.", "105 °C": {"r²SCAN": 0.2, "PBEsol": -1.1, "RPBE": 1.3}, "400 °C": {"r²SCAN": 6.0, "PBEsol": 5.3, "RPBE": 6.6}}}, "along the path, in r²SCAN": {"the atom's progress along the jump at each image, Å": [-0.02, 0.11, 0.24, 0.39, 0.56, 0.73, 0.91, 1.09, 1.26, 1.43, 1.6, 1.77, 1.95, 2.13, 2.3, 2.47, 2.62, 2.75, 2.88], "energy at each image, eV": [0.0, 0.04, 0.13, 0.28, 0.46, 0.64, 0.79, 0.89, 0.94, 0.95, 0.94, 0.89, 0.79, 0.64, 0.46, 0.28, 0.13, 0.04, 0.0], "K in each stretch between images, µΩ·cm": [-8, 14, 41, 65, 82, 92, 106, 118, 127, 126, 118, 105, 93, 81, 65, 41, 14, -8], "its nearest atoms in r²SCAN, Å": {"at the start": ["3 Nb at 2.79", "2 Nb at 2.83", "1 Nb at 2.84", "1 Nb at 2.87", "3 Nb at 3.16", "2 Nb at 3.28", "1 Nb at 3.29"], "at the top": ["4 Nb at 2.74", "2 Nb at 2.75"]}, "its moment at each image, μB": [2.6, 2.6, 2.7, 2.8, 2.9, 3.0, 2.9, 2.9, 2.8, 2.8, 2.8, 2.9, 2.9, 3.0, 2.9, 2.8, 2.7, 2.6, 2.6], "the whole defect's resistivity, µΩ·cm per at.%": {"by our script, with Ziman's formula, along the jump": {"at the start": 7.82, "at the middle image": 9.12}, "at the start, as a mean over directions": {"by that formula": 7.74, "by the program's own solver, in r²SCAN": 7.67}}}, "series": ["The electrons' wind on dissolved Fe in conductors for wiring", "The electrons' wind on atoms that jump 2.86 Å into a vacancy of Nb"], "structures, in r²SCAN": {"crystal": {"primitive vectors, Å": [[-1.6522, 1.6522, 1.6522], [1.6522, -1.6522, 1.6522], [1.6522, 1.6522, -1.6522]], "atoms, Å": ["Nb 0 0 0"], "supercell, in primitive vectors": [[4, 0, 0], [0, 4, 0], [0, 0, 4]]}, "the jump's two sites, Å": [[0.0, 0.0, 0.0], [1.6522, 1.6522, 1.6522]], "the atom and its nearest at the start, from its first site": ["Fe -0.01 -0.012 -0.008", "Nb -1.624 -1.623 1.603", "Nb 1.6 -1.622 -1.624", "Nb -1.623 1.598 -1.626", "Nb 1.612 -1.672 1.613", "Nb -1.674 1.611 1.611", "Nb 1.611 1.612 -1.673", "Nb -1.666 -1.666 -1.666", "Nb 3.142 0.123 0.127", "Nb 0.121 0.12 3.147", "Nb 0.12 3.144 0.122", "Nb -0.015 -3.296 -0.017", "Nb -3.294 -0.018 -0.019", "Nb -0.019 -0.019 -3.3", "Nb 0.046 3.252 3.253"], "the atom and its nearest at the top, from its first site": ["Fe 0.826 0.826 0.826", "Nb 1.607 -1.683 1.608", "Nb 3.338 0.048 0.047", "Nb 0.045 3.335 0.044", "Nb -1.686 1.605 1.605", "Nb 1.608 1.607 -1.69", "Nb 0.044 0.045 3.342", "Nb 1.6 -1.55 -1.55", "Nb 0.052 3.203 3.203", "Nb -1.553 1.598 -1.553", "Nb 3.205 0.054 3.205", "Nb -1.555 -1.554 1.6", "Nb 3.207 3.206 0.052", "Nb -1.584 -1.583 -1.578", "Nb 3.236 3.236 3.23", "Nb 0.015 -3.34 0.014", "Nb 1.637 4.992 1.638", "Nb 0.012 0.012 -3.34", "Nb -3.342 0.012 0.011", "Nb 1.64 1.64 4.993", "Nb 4.994 1.64 1.641"]}, "run_times": ["r²SCAN relaxation of the perfect crystal (1 atoms): 4 s on 8 vCPUs (AMD EPYC).", "r²SCAN relaxations and nudged elastic band in the DFT code (63 atoms): 3,900 s on 16 vCPUs (AMD EPYC).", "r²SCAN single points along a jump, with their models in local orbitals, in the DFT code (63 atoms): 7,352 s on 16 vCPUs (Intel Xeon).", "PBEsol stresses of the perfect crystal, for its volume, in the DFT code (1 atoms): 7 s on 8 vCPUs (AMD EPYC).", "PBEsol single points along a jump, with their models in local orbitals, in the DFT code (63 atoms): 4,797 s on 16 vCPUs (Intel Xeon).", "RPBE stresses of the perfect crystal, for its volume, in the DFT code (1 atoms): 7 s on 8 vCPUs (AMD EPYC).", "RPBE single points along a jump, with their models in local orbitals, in the DFT code (63 atoms): 2,967 s on 16 vCPUs (Intel Xeon).", "r²SCAN residual resistivity in the DFT code (63 atoms): 321 s on 16 vCPUs (AMD EPYC)."]}